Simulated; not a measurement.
{"formula": "C12H13NO2", "space_group": "P2_1", "property": "band gap", "method": {"name": "HSE06, without phonons or spin–orbit coupling, but for the values that name the coupling", "program": "dft", "known_error": "In our tests on crystals of molecules or rare-gas atoms, HSE06's gap was 2 to 4.6 eV narrower than our G₀W₀'s and 3.8 narrower than one measured band gap, though 0.3 above one edge of absorption."}, "notes": ["Coordinates of k are in the reciprocal axes of the conventional cell."], "structure": {"cell": {"a": 7.956, "b": 5.683, "c": 11.047, "beta": 89.99}, "sites": [["C", "2a", 0.0477, 0, 0.3209], ["C", "2a", 0.0569, 0.3105, 0.8724], ["C", "2a", 0.0679, 0.4903, 0.7872], ["C", "2a", 0.1487, 0.2308, 0.3299], ["C", "2a", 0.1645, 0.3063, 0.9717], ["C", "2a", 0.1892, 0.6655, 0.8021], ["C", "2a", 0.2841, 0.4822, 0.9867], ["C", "2a", 0.2871, 0.7735, 0.4112], ["C", "2a", 0.2964, 0.6616, 0.9012], ["C", "2a", 0.3305, 0.9511, 0.2511], ["C", "2a", 0.4292, 0.1582, 0.6861], ["C", "2a", 0.4498, 0.8521, 0.35], ["H", "2a", 0.022, 0.469, 0.5954], ["H", "2a", 0.0365, 0.6734, 0.1381], ["H", "2a", 0.0828, 0.3857, 0.2967], ["H", "2a", 0.1534, 0.1667, 0.038], ["H", "2a", 0.1883, 0.2609, 0.4238], ["H", "2a", 0.2008, 0.804, 0.7351], ["H", "2a", 0.3368, 0.2245, 0.7505], ["H", "2a", 0.3545, 0.8987, 0.1575], ["H", "2a", 0.3647, 0.4803, 0.0658], ["H", "2a", 0.362, 0.0913, 0.6071], ["H", "2a", 0.3893, 0.7996, 0.9119], ["H", "2a", 0.4865, 0.4929, 0.6002], ["H", "2a", 0.4962, 0.0098, 0.7265], ["O", "2a", 0.2469, 0.6927, 0.5083], ["O", "2a", 0.2928, 0.1947, 0.2534], ["N", "2a", 0.1876, 0.8345, 0.3118]], "relaxed_in": "r²SCAN+rVV10", "starting_structure": "a measured one from the Crystallography Open Database"}, "values": {"band_gap_eV": 5.31, "gap_type": "direct", "valence_top_at": "zone-boundary point k = (0.5, 0, 0)", "conduction_bottom_at": "zone-boundary point k = (0.5, 0, 0)", "least_direct_gap_eV": 5.31, "band_gap_with_spin_orbit_eV": 5.31}, "ground_state": {"method": "r²SCAN+rVV10", "program": "dft", "energy_above_hull_meV_per_atom": 213, "band_gap_eV": 4.41, "magnetic_order": "none"}, "notes_on_the_results": {"notes": ["The conduction bands are as low at the zone-boundary point k = (0.5, 0, 0.5), to within 0.01 eV.", "Spin–orbit coupling doesn't change the gap in r²SCAN on this structure, and so is taken not to change HSE06's."]}, "run_times": {"this_property": ["HSE06 single point with band energies (56 atoms, 18 k-points, bands at 6 k-points): 33 s on 16 vCPUs (AMD EPYC).", "r²SCAN single point (56 atoms, 16 k-points): 20 s on 4 vCPUs (AMD EPYC).", "r²SCAN single point (56 atoms, 90 k-points): 22 s on 16 vCPUs (AMD EPYC).", "r²SCAN single point with band energies, 2 runs (56 atoms, 16 k-points): 18 s (bands at 31 k-points) and 33 s (bands at 73 k-points) on 16 vCPUs (AMD EPYC).", "r²SCAN+SOC single point with band energies (56 atoms, 16 k-points, with a search for the band edges over many further k-points): 1.8 min on 16 vCPUs (AMD EPYC).", "Together these used 59 vCPU-minutes.", "Of these, the runs added for a study of the band edges with spin–orbit coupling (methods run: r²SCAN, r²SCAN+SOC) used 50 vCPU-minutes.", "A calculation may also rest on runs that weren't added for it."]}}